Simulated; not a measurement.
{"material": "amorphous Si₀.₈Hf₀.₂O₁.₂₂N₀.₅₂ on GaN", "family": "amorphous insulators on GaN and silicon carbide", "design": {"channel": "GaN", "host": "Si", "guest": "Hf", "share": 0.2, "nitrogen": 0.3}, "what": "one periodic stack of amorphous Si₀.₈Hf₀.₂O₁.₂₂N₀.₅₂ and GaN(0001), with two interfaces", "formula": "Ga120Hf9H18N146O60Si36", "method": "Quenched from the melt with the learned potential PET-MAD, and partly relaxed in r²SCAN with the channel's inner planes held. The barriers use this stack's line-up, HSE06 edges for the channel, and dielectric-dependent PBE0 edges for the vibrating glass. The channel is two mirrored halves, whose backs are capped with hydrogen and face each other across a gap.", "check_against_measurements": {"summary": "Barriers for holes were compared with 18 photoemission values from three groups, mostly of simple oxides on GaN. A change of insulator within one group's values was 0.63 eV off, against 1.03 eV for predicting no change, but among the metal oxides alone it was hardly better than predicting no change. Barriers for electrons failed the same check (1.6 eV off, no better than no change), and oxynitrides, the interface's own dipole and the other properties are unchecked.", "properties": {"barrier for holes": {"bar": "missed, with an error in a change of 0.63 eV, where 0.5 was allowed and predicting no change gives 1.03", "least_change_taken_as_resolved": "0.65 eV"}}, "failed": {"barrier for electrons": "an error in a change of 1.63 eV, against a bar of 0.50 and 1.60 for predicting no change"}}, "known_limit": "Against 12 measured cases on GaN and SiC, ten of this method's conduction edges were within about 0.8 eV, as often high as low. MgO's was about 3 eV too low, and that of an oxide of Al and Ti 1.5 eV too high. So a change in the barrier for electrons between insulators was no better than predicting none.", "caveats": ["By our own rule, a cell is partly crystallised if its cations' strongest Bragg peak is over half a perfect crystal's. Glassy ones have 0.15 to 0.4 of it, and some lie between.", "The hybrid's gaps of these glasses can miss those of real films by about 2 eV either way. Silica's is 9.9 eV against a measured 8.9 (Afanas'ev and Stesmans, 2000), and MgO's barriers on GaN are 2.3 eV for holes and 0.1 for electrons, against a measured 1.2 and 2.8 (Supardan and colleagues, 2019)."], "against_photoemission": "This very pair wasn't compared. In the check's SiO₂ on GaN, the barrier for holes is within 0.1 eV of the median of 2 series of measurements (whose values span 1.2 eV). Nitrogen moves the valence edge, and this design may miss by another amount.", "quench_ps": 13.8, "partly_crystallised": false, "strongest_bragg_peak_of_the_cations": 0.181, "barriers_ev": {"electrons": 2.33, "holes": 0.891}, "r2scan_gap_at_one_k_point_ev": 1.236, "largest_force_left_ev_angstrom": 0.138, "structure_from_learned_potential": {"lattice_angstrom": [[9.567, 5.524, 0.0], [-9.567, 5.524, 0.0], [0.0, 0.0, 46.775]], "sites_fractional": [["Ga", 0.0011, 0.5038, 0.5968], ["Ga", 0.165, 0.8341, 0.6017], ["Ga", 0.9987, 0.0027, 0.6003], ["Ga", 0.1561, 0.3315, 0.5996], ["Ga", 0.3387, 0.6735, 0.5993], ["Ga", 0.3298, 0.1734, 0.5986], ["Ga", 0.4971, 0.5034, 0.5963], ["Ga", 0.6711, 0.8356, 0.6006], ["Ga", 0.493, 0.0032, 0.6032], ["Ga", 0.6619, 0.335, 0.5987], ["Ga", 0.833, 0.6659, 0.5972], ["Ga", 0.8275, 0.171, 0.6001], ["N", 0.1718, 0.6729, 0.5858], ["N", 0.3267, 0.003, 0.5873], ["N", 0.1618, 0.1691, 0.5861], ["N", 0.326, 0.4981, 0.5866], ["N", 0.5063, 0.8429, 0.587], ["N", 0.4955, 0.3361, 0.5844], ["N", 0.6655, 0.6668, 0.5852], ["N", 0.8333, 0.0059, 0.5868], ["N", 0.6587, 0.1662, 0.5869], ["N", 0.8303, 0.4995, 0.5851], ["N", 0.9998, 0.8354, 0.586], ["N", 0.9954, 0.3342, 0.5846], ["Ga", 0.168, 0.6684, 0.5442], ["Ga", 0.3326, 0.9998, 0.545], ["Ga", 0.1658, 0.1667, 0.5442], ["Ga", 0.3314, 0.4995, 0.5441], ["Ga", 0.5017, 0.8359, 0.545], ["Ga", 0.4995, 0.3332, 0.5433], ["Ga", 0.6669, 0.6673, 0.5435], ["Ga", 0.8334, 0.001, 0.5448], ["Ga", 0.6651, 0.1657, 0.5449], ["Ga", 0.8325, 0.4995, 0.5435], ["Ga", 0.0012, 0.8343, 0.5443], ["Ga", 0.9993, 0.3327, 0.5436], ["N", 0.0, 0.5, 0.5306], ["N", 0.1667, 0.8333, 0.5306], ["N", 0.0, 0.0, 0.5306], ["N", 0.1667, 0.3333, 0.5306], ["N", 0.3333, 0.6667, 0.5306], ["N", 0.3333, 0.1667, 0.5306], ["N", 0.5, 0.5, 0.5306], ["N", 0.6667, 0.8333, 0.5306], ["N", 0.5, 0.0, 0.5306], ["N", 0.6667, 0.3333, 0.5306], ["N", 0.8333, 0.6667, 0.5306], ["N", 0.8333, 0.1667, 0.5306], ["Ga", 0.0, 0.5, 0.4888], ["Ga", 0.1667, 0.8333, 0.4888], ["Ga", 0.0, 0.0, 0.4888], ["Ga", 0.1667, 0.3333, 0.4888], ["Ga", 0.3333, 0.6667, 0.4888], ["Ga", 0.3333, 0.1667, 0.4888], ["Ga", 0.5, 0.5, 0.4888], ["Ga", 0.6667, 0.8333, 0.4888], ["Ga", 0.5, 0.0, 0.4888], ["Ga", 0.6667, 0.3333, 0.4888], ["Ga", 0.8333, 0.6667, 0.4888], ["Ga", 0.8333, 0.1667, 0.4888], ["N", 0.1667, 0.6667, 0.4751], ["N", 0.3333, 1.0, 0.4751], ["N", 0.1667, 0.1667, 0.4751], ["N", 0.3333, 0.5, 0.4751], ["N", 0.5, 0.8333, 0.4751], ["N", 0.5, 0.3333, 0.4751], ["N", 0.6667, 0.6667, 0.4751], ["N", 0.8333, 1.0, 0.4751], ["N", 0.6667, 0.1667, 0.4751], ["N", 0.8333, 0.5, 0.4751], ["N", 0.0, 0.8333, 0.4751], ["N", 1.0, 0.3333, 0.4751], ["Ga", 0.1667, 0.6667, 0.4333], ["Ga", 0.3333, 1.0, 0.4333], ["Ga", 0.1667, 0.1667, 0.4333], ["Ga", 0.3333, 0.5, 0.4333], ["Ga", 0.5, 0.8333, 0.4333], ["Ga", 0.5, 0.3333, 0.4333], ["Ga", 0.6667, 0.6667, 0.4333], ["Ga", 0.8333, 1.0, 0.4333], ["Ga", 0.6667, 0.1667, 0.4333], ["Ga", 0.8333, 0.5, 0.4333], ["Ga", 0.0, 0.8333, 0.4333], ["Ga", 1.0, 0.3333, 0.4333], ["N", 0.0, 0.5, 0.4196], ["N", 0.1667, 0.8333, 0.4196], ["N", 0.0, 0.0, 0.4196], ["N", 0.1667, 0.3333, 0.4196], ["N", 0.3333, 0.6667, 0.4196], ["N", 0.3333, 0.1667, 0.4196], ["N", 0.5, 0.5, 0.4196], ["N", 0.6667, 0.8333, 0.4196], ["N", 0.5, 0.0, 0.4196], ["N", 0.6667, 0.3333, 0.4196], ["N", 0.8333, 0.6667, 0.4196], ["N", 0.8333, 0.1667, 0.4196], ["Ga", 0.0, 0.5, 0.3777], ["Ga", 0.1667, 0.8333, 0.3777], ["Ga", 0.0, 0.0, 0.3777], ["Ga", 0.1667, 0.3333, 0.3777], ["Ga", 0.3333, 0.6667, 0.3777], ["Ga", 0.3333, 0.1667, 0.3777], ["Ga", 0.5, 0.5, 0.3777], ["Ga", 0.6667, 0.8333, 0.3777], ["Ga", 0.5, 0.0, 0.3777], ["Ga", 0.6667, 0.3333, 0.3777], ["Ga", 0.8333, 0.6667, 0.3777], ["Ga", 0.8333, 0.1667, 0.3777], ["N", 0.1667, 0.6667, 0.3641], ["N", 0.3333, 1.0, 0.3641], ["N", 0.1667, 0.1667, 0.3641], ["N", 0.3333, 0.5, 0.3641], ["N", 0.5, 0.8333, 0.3641], ["N", 0.5, 0.3333, 0.3641], ["N", 0.6667, 0.6667, 0.3641], ["N", 0.8333, 1.0, 0.3641], ["N", 0.6667, 0.1667, 0.3641], ["N", 0.8333, 0.5, 0.3641], ["N", 0.0, 0.8333, 0.3641], ["N", 1.0, 0.3333, 0.3641], ["H", 0.3333, 1.0, 0.3423], ["H", 0.1667, 0.1667, 0.3423], ["H", 0.3333, 0.5, 0.3423], ["H", 0.5, 0.8333, 0.3423], ["H", 0.6667, 0.6667, 0.3423], ["H", 0.6667, 0.1667, 0.3423], ["H", 0.8333, 0.5, 0.3423], ["H", 0.0, 0.8333, 0.3423], ["H", 1.0, 0.3333, 0.3423], ["Ga", 0.0049, 0.5007, 0.0024], ["Ga", 0.1665, 0.8302, 0.9987], ["Ga", 0.0037, 0.9919, 0.997], ["Ga", 0.1691, 0.3314, 0.9999], ["Ga", 0.3332, 0.665, 0.0001], ["Ga", 0.3363, 0.163, 0.9991], ["Ga", 0.5007, 0.4998, 0.0019], ["Ga", 0.6682, 0.8325, 0.0047], ["Ga", 0.5026, 0.9942, 0.9965], ["Ga", 0.6696, 0.3385, 1.0], ["Ga", 0.8374, 0.666, 0.0013], ["Ga", 0.8387, 0.1671, 0.9962], ["N", 0.1704, 0.6681, 0.0154], ["N", 0.3376, 0.9957, 0.0123], ["N", 0.1675, 0.162, 0.0121], ["N", 0.3335, 0.4987, 0.0139], ["N", 0.5027, 0.8321, 0.0142], ["N", 0.501, 0.332, 0.0137], ["N", 0.6702, 0.6679, 0.015], ["N", 0.8378, 0.0006, 0.0111], ["N", 0.6695, 0.1674, 0.0107], ["N", 0.8353, 0.4989, 0.0145], ["N", 0.0023, 0.8315, 0.0147], ["N", 0.9995, 0.3279, 0.0143], ["Ga", 0.1673, 0.6677, 0.056], ["Ga", 0.3337, 0.9986, 0.0544], ["Ga", 0.1667, 0.1657, 0.0545], ["Ga", 0.3327, 0.5, 0.0556], ["Ga", 0.4991, 0.8334, 0.0559], ["Ga", 0.4999, 0.3324, 0.0555], ["Ga", 0.6675, 0.6664, 0.0566], ["Ga", 0.8359, 0.0021, 0.0549], ["Ga", 0.6672, 0.1664, 0.054], ["Ga", 0.8337, 0.4998, 0.056], ["Ga", 0.0011, 0.8336, 0.0555], ["Ga", 0.9998, 0.3322, 0.0554], ["N", 0.0, 0.5, 0.0692], ["N", 0.1667, 0.8333, 0.0692], ["N", 0.0, 0.0, 0.0692], ["N", 0.1667, 0.3333, 0.0692], ["N", 0.3333, 0.6667, 0.0692], ["N", 0.3333, 0.1667, 0.0692], ["N", 0.5, 0.5, 0.0692], ["N", 0.6667, 0.8333, 0.0692], ["N", 0.5, 0.0, 0.0692], ["N", 0.6667, 0.3333, 0.0692], ["N", 0.8333, 0.6667, 0.0692], ["N", 0.8333, 0.1667, 0.0692], ["Ga", 0.0, 0.5, 0.111], ["Ga", 0.1667, 0.8333, 0.111], ["Ga", 0.0, 0.0, 0.111], ["Ga", 0.1667, 0.3333, 0.111], ["Ga", 0.3333, 0.6667, 0.111], ["Ga", 0.3333, 0.1667, 0.111], ["Ga", 0.5, 0.5, 0.111], ["Ga", 0.6667, 0.8333, 0.111], ["Ga", 0.5, 0.0, 0.111], ["Ga", 0.6667, 0.3333, 0.111], ["Ga", 0.8333, 0.6667, 0.111], ["Ga", 0.8333, 0.1667, 0.111], ["N", 0.1667, 0.6667, 0.1247], ["N", 0.3333, 1.0, 0.1247], ["N", 0.1667, 0.1667, 0.1247], ["N", 0.3333, 0.5, 0.1247], ["N", 0.5, 0.8333, 0.1247], ["N", 0.5, 0.3333, 0.1247], ["N", 0.6667, 0.6667, 0.1247], ["N", 0.8333, 1.0, 0.1247], ["N", 0.6667, 0.1667, 0.1247], ["N", 0.8333, 0.5, 0.1247], ["N", 0.0, 0.8333, 0.1247], ["N", 1.0, 0.3333, 0.1247], ["Ga", 0.1667, 0.6667, 0.1666], ["Ga", 0.3333, 1.0, 0.1666], ["Ga", 0.1667, 0.1667, 0.1666], ["Ga", 0.3333, 0.5, 0.1666], ["Ga", 0.5, 0.8333, 0.1666], ["Ga", 0.5, 0.3333, 0.1666], ["Ga", 0.6667, 0.6667, 0.1666], ["Ga", 0.8333, 1.0, 0.1666], ["Ga", 0.6667, 0.1667, 0.1666], ["Ga", 0.8333, 0.5, 0.1666], ["Ga", 0.0, 0.8333, 0.1666], ["Ga", 1.0, 0.3333, 0.1666], ["N", 0.0, 0.5, 0.1803], ["N", 0.1667, 0.8333, 0.1803], ["N", 0.0, 0.0, 0.1803], ["N", 0.1667, 0.3333, 0.1803], ["N", 0.3333, 0.6667, 0.1803], ["N", 0.3333, 0.1667, 0.1803], ["N", 0.5, 0.5, 0.1803], ["N", 0.6667, 0.8333, 0.1803], ["N", 0.5, 0.0, 0.1803], ["N", 0.6667, 0.3333, 0.1803], ["N", 0.8333, 0.6667, 0.1803], ["N", 0.8333, 0.1667, 0.1803], ["Ga", 0.0, 0.5, 0.2221], ["Ga", 0.1667, 0.8333, 0.2221], ["Ga", 0.0, 0.0, 0.2221], ["Ga", 0.1667, 0.3333, 0.2221], ["Ga", 0.3333, 0.6667, 0.2221], ["Ga", 0.3333, 0.1667, 0.2221], ["Ga", 0.5, 0.5, 0.2221], ["Ga", 0.6667, 0.8333, 0.2221], ["Ga", 0.5, 0.0, 0.2221], ["Ga", 0.6667, 0.3333, 0.2221], ["Ga", 0.8333, 0.6667, 0.2221], ["Ga", 0.8333, 0.1667, 0.2221], ["N", 0.1667, 0.6667, 0.2358], ["N", 0.3333, 1.0, 0.2358], ["N", 0.1667, 0.1667, 0.2358], ["N", 0.3333, 0.5, 0.2358], ["N", 0.5, 0.8333, 0.2358], ["N", 0.5, 0.3333, 0.2358], ["N", 0.6667, 0.6667, 0.2358], ["N", 0.8333, 1.0, 0.2358], ["N", 0.6667, 0.1667, 0.2358], ["N", 0.8333, 0.5, 0.2358], ["N", 0.0, 0.8333, 0.2358], ["N", 1.0, 0.3333, 0.2358], ["H", 0.3333, 1.0, 0.2576], ["H", 0.1667, 0.1667, 0.2576], ["H", 0.3333, 0.5, 0.2576], ["H", 0.5, 0.8333, 0.2576], ["H", 0.6667, 0.6667, 0.2576], ["H", 0.6667, 0.1667, 0.2576], ["H", 0.8333, 0.5, 0.2576], ["H", 0.0, 0.8333, 0.2576], ["H", 1.0, 0.3333, 0.2576], ["Hf", 0.6465, 0.1687, 0.9364], ["O", 0.9699, 0.6122, 0.6854], ["Si", 0.0327, 0.364, 0.9502], ["O", 0.619, 0.7798, 0.9476], ["Hf", 0.6111, 0.4029, 0.7764], ["O", 0.4033, 0.3424, 0.9214], ["O", 0.4373, 0.7945, 0.9088], ["O", 0.6238, 0.356, 0.6359], ["N", 0.7743, 0.7988, 0.8744], ["O", 0.2768, 0.7567, 0.7558], ["O", 0.8308, 0.2151, 0.6385], ["Si", 0.891, 0.977, 0.8749], ["O", 0.2477, 0.8445, 0.7035], ["Si", 0.5569, 0.7507, 0.7147], ["N", 0.0535, 0.0329, 0.8598], ["O", 0.8805, 0.686, 0.6386], ["O", 0.2414, 0.6144, 0.7086], ["Si", 0.6521, 0.4506, 0.8546], ["Si", 0.1346, 0.1318, 0.89], ["O", 0.2232, 0.0855, 0.91], ["N", 0.1264, 0.7889, 0.9589], ["Si", 0.0735, 0.0666, 0.8246], ["O", 0.9771, 0.4824, 0.735], ["N", 0.9672, 0.082, 0.9043], ["Si", 0.9913, 0.8061, 0.9443], ["N", 0.7809, 0.3682, 0.774], ["Hf", 0.953, 0.2115, 0.7234], ["O", 0.3556, 0.1518, 0.9611], ["O", 0.2194, 0.4461, 0.8229], ["O", 0.2371, 0.1272, 0.817], ["N", 0.0056, 0.9878, 0.6411], ["N", 0.8013, 0.0318, 0.8527], ["O", 0.9736, 0.939, 0.8048], ["N", 0.0239, 0.6663, 0.7806], ["O", 0.2354, 0.2915, 0.8793], ["N", 0.5014, 0.3453, 0.7387], ["N", 0.177, 0.3301, 0.7166], ["O", 0.1463, 0.7925, 0.6417], ["O", 0.7477, 0.6039, 0.7671], ["Hf", 0.1276, 0.1483, 0.667], ["O", 0.9562, 0.8682, 0.7405], ["N", 0.499, 0.2074, 0.7971], ["O", 0.0436, 0.4328, 0.7861], ["O", 0.3717, 0.5456, 0.8993], ["Si", 0.3032, 0.6471, 0.8958], ["O", 0.6164, 0.0864, 0.7571], ["N", 0.9698, 0.769, 0.9094], ["N", 0.7264, 0.1603, 0.8132], ["O", 0.6219, 0.4994, 0.8224], ["Si", 0.368, 0.184, 0.9278], ["O", 0.4336, 0.0375, 0.835], ["O", 0.8679, 0.8027, 0.6847], ["O", 0.0936, 0.3009, 0.6398], ["Si", 0.184, 0.4593, 0.6967], ["O", 0.7409, 0.3901, 0.7051], ["N", 0.6829, 0.5774, 0.9161], ["N", 0.0391, 0.5082, 0.963], ["O", 0.5274, 0.5241, 0.9638], ["Si", 0.3874, 0.4104, 0.8925], ["O", 0.546, 0.6935, 0.682], ["O", 0.6955, 0.7492, 0.8077], ["Si", 0.2035, 0.76, 0.7856], ["N", 0.2134, 0.6151, 0.8648], ["Si", 0.9732, 0.347, 0.6499], ["Si", 0.5834, 0.1783, 0.825], ["Hf", 0.358, 0.4121, 0.7454], ["Hf", 0.3575, 0.9987, 0.6772], ["O", 0.9916, 0.9408, 0.9592], ["O", 0.0143, 0.343, 0.9139], ["N", 0.9953, 0.3778, 0.6874], ["Si", 0.9096, 0.4672, 0.7033], ["Si", 0.289, 0.6072, 0.8338], ["N", 0.5479, 0.9823, 0.957], ["Si", 0.1196, 0.3499, 0.798], ["Si", 0.8614, 0.1881, 0.8367], ["N", 0.8181, 0.5599, 0.8672], ["O", 0.4485, 0.006, 0.6406], ["O", 0.2484, 0.9233, 0.7921], ["O", 0.471, 0.4968, 0.7839], ["O", 0.7282, 0.8093, 0.6363], ["O", 0.3354, 0.2392, 0.6374], ["N", 0.333, 0.7027, 0.9607], ["Si", 0.7494, 0.1983, 0.7764], ["Si", 0.6504, 0.6468, 0.9462], ["O", 0.2644, 0.7009, 0.8097], ["N", 0.465, 0.6538, 0.8338], ["Si", 0.7667, 0.5065, 0.9378], ["Hf", 0.9755, 0.4971, 0.8823], ["Si", 0.3455, 0.0697, 0.8093], ["O", 0.498, 0.5082, 0.6396], ["O", 0.2375, 0.0788, 0.6828], ["Si", 0.4926, 0.3571, 0.6495], ["O", 0.1565, 0.3374, 0.9606], ["N", 0.0, 0.5037, 0.637], ["Si", 0.1677, 0.6644, 0.95], ["O", 0.9699, 0.0556, 0.7025], ["O", 0.7436, 0.1274, 0.9056], ["Si", 0.879, 0.8877, 0.7134], ["N", 0.8186, 0.6594, 0.9604], ["O", 0.0116, 0.1987, 0.8175], ["N", 0.8717, 0.2076, 0.955], ["N", 0.5154, 0.1274, 0.7057], ["Si", 0.8947, 0.1706, 0.9189], ["O", 0.1639, 0.6237, 0.9152], ["O", 0.5123, 0.4361, 0.8703], ["O", 0.4947, 0.1667, 0.9147], ["Si", 0.5484, 0.5938, 0.8112], ["Si", 0.3122, 0.7704, 0.7224], ["Si", 0.8682, 0.8286, 0.6507], ["Si", 0.5658, 0.3011, 0.7097], ["Si", 0.0074, 0.6484, 0.6517], ["O", 0.8824, 0.1879, 0.7629], ["Si", 0.4367, 0.6018, 0.6577], ["O", 0.7554, 0.1158, 0.71], ["O", 0.4043, 0.6908, 0.6358], ["O", 0.462, 0.6102, 0.733], ["Si", 0.8199, 0.6833, 0.8915], ["Si", 0.5969, 0.049, 0.7225], ["O", 0.8492, 0.4531, 0.9171], ["Hf", 0.661, 0.8254, 0.8436], ["O", 0.1964, 0.3116, 0.7741], ["O", 0.291, 0.4781, 0.6707], ["O", 0.7209, 0.8407, 0.7232], ["O", 0.4987, 0.3502, 0.6834], ["Hf", 0.9101, 0.7724, 0.7779], ["O", 0.6396, 0.2991, 0.8493], ["O", 0.685, 0.3612, 0.9585], ["N", 0.4934, 0.8654, 0.7173], ["Si", 0.4841, 0.8168, 0.9433], ["O", 0.9209, 0.3316, 0.8556], ["Si", 0.9522, 0.4933, 0.7702]]}, "structure_after_r2scan": {"lattice_angstrom": [[9.567, 5.524, 0.0], [-9.567, 5.524, 0.0], [0.0, 0.0, 46.775]], "sites_fractional": [["Ga", 0.0022, 0.5032, 0.5977], ["Ga", 0.1653, 0.8336, 0.6023], ["Ga", 0.999, 0.0039, 0.6022], ["Ga", 0.1572, 0.3317, 0.6008], ["Ga", 0.3443, 0.6766, 0.5988], ["Ga", 0.3291, 0.172, 0.5993], ["Ga", 0.4969, 0.5025, 0.5973], ["Ga", 0.6666, 0.8324, 0.6023], ["Ga", 0.4945, 0.0035, 0.6025], ["Ga", 0.6634, 0.3364, 0.599], ["Ga", 0.8335, 0.6675, 0.5983], ["Ga", 0.8285, 0.1704, 0.6008], ["N", 0.1736, 0.6729, 0.5864], ["N", 0.3265, 0.0027, 0.5875], ["N", 0.1622, 0.1696, 0.5868], ["N", 0.3268, 0.4982, 0.5869], ["N", 0.508, 0.8463, 0.5857], ["N", 0.4952, 0.3355, 0.5849], ["N", 0.6648, 0.6657, 0.5858], ["N", 0.8322, 0.0042, 0.5877], ["N", 0.6613, 0.1685, 0.5871], ["N", 0.8322, 0.5016, 0.5856], ["N", 0.0005, 0.8361, 0.5866], ["N", 0.9969, 0.3342, 0.5852], ["Ga", 0.1683, 0.6685, 0.5445], ["Ga", 0.3324, 0.9998, 0.5452], ["Ga", 0.1655, 0.1667, 0.5447], ["Ga", 0.3313, 0.4991, 0.5444], ["Ga", 0.5025, 0.8366, 0.5445], ["Ga", 0.4993, 0.3332, 0.5436], ["Ga", 0.6669, 0.6674, 0.544], ["Ga", 0.8332, 0.0006, 0.5455], ["Ga", 0.6656, 0.1659, 0.545], ["Ga", 0.8328, 0.5, 0.5439], ["Ga", 0.0012, 0.8347, 0.5448], ["Ga", 0.9994, 0.3327, 0.544], ["N", 0.0, 0.5, 0.5306], ["N", 0.1667, 0.8333, 0.5306], ["N", 0.0, 0.0, 0.5306], ["N", 0.1667, 0.3333, 0.5306], ["N", 0.3333, 0.6667, 0.5306], ["N", 0.3333, 0.1667, 0.5306], ["N", 0.5, 0.5, 0.5306], ["N", 0.6667, 0.8333, 0.5306], ["N", 0.5, 0.0, 0.5306], ["N", 0.6667, 0.3333, 0.5306], ["N", 0.8333, 0.6667, 0.5306], ["N", 0.8333, 0.1667, 0.5306], ["Ga", 0.0, 0.5, 0.4888], ["Ga", 0.1667, 0.8333, 0.4888], ["Ga", 0.0, 0.0, 0.4888], ["Ga", 0.1667, 0.3333, 0.4888], ["Ga", 0.3333, 0.6667, 0.4888], ["Ga", 0.3333, 0.1667, 0.4888], ["Ga", 0.5, 0.5, 0.4888], ["Ga", 0.6667, 0.8333, 0.4888], ["Ga", 0.5, 0.0, 0.4888], ["Ga", 0.6667, 0.3333, 0.4888], ["Ga", 0.8333, 0.6667, 0.4888], ["Ga", 0.8333, 0.1667, 0.4888], ["N", 0.1667, 0.6667, 0.4751], ["N", 0.3333, 1.0, 0.4751], ["N", 0.1667, 0.1667, 0.4751], ["N", 0.3333, 0.5, 0.4751], ["N", 0.5, 0.8333, 0.4751], ["N", 0.5, 0.3333, 0.4751], ["N", 0.6667, 0.6667, 0.4751], ["N", 0.8333, 1.0, 0.4751], ["N", 0.6667, 0.1667, 0.4751], ["N", 0.8333, 0.5, 0.4751], ["N", 0.0, 0.8333, 0.4751], ["N", 1.0, 0.3333, 0.4751], ["Ga", 0.1667, 0.6667, 0.4333], ["Ga", 0.3333, 1.0, 0.4333], ["Ga", 0.1667, 0.1667, 0.4333], ["Ga", 0.3333, 0.5, 0.4333], ["Ga", 0.5, 0.8333, 0.4333], ["Ga", 0.5, 0.3333, 0.4333], ["Ga", 0.6667, 0.6667, 0.4333], ["Ga", 0.8333, 1.0, 0.4333], ["Ga", 0.6667, 0.1667, 0.4333], ["Ga", 0.8333, 0.5, 0.4333], ["Ga", 0.0, 0.8333, 0.4333], ["Ga", 1.0, 0.3333, 0.4333], ["N", 0.0, 0.5, 0.4196], ["N", 0.1667, 0.8333, 0.4196], ["N", 0.0, 0.0, 0.4196], ["N", 0.1667, 0.3333, 0.4196], ["N", 0.3333, 0.6667, 0.4196], ["N", 0.3333, 0.1667, 0.4196], ["N", 0.5, 0.5, 0.4196], ["N", 0.6667, 0.8333, 0.4196], ["N", 0.5, 0.0, 0.4196], ["N", 0.6667, 0.3333, 0.4196], ["N", 0.8333, 0.6667, 0.4196], ["N", 0.8333, 0.1667, 0.4196], ["Ga", 0.0, 0.5, 0.3777], ["Ga", 0.1667, 0.8333, 0.3777], ["Ga", 0.0, 0.0, 0.3777], ["Ga", 0.1667, 0.3333, 0.3777], ["Ga", 0.3333, 0.6667, 0.3777], ["Ga", 0.3333, 0.1667, 0.3777], ["Ga", 0.5, 0.5, 0.3777], ["Ga", 0.6667, 0.8333, 0.3777], ["Ga", 0.5, 0.0, 0.3777], ["Ga", 0.6667, 0.3333, 0.3777], ["Ga", 0.8333, 0.6667, 0.3777], ["Ga", 0.8333, 0.1667, 0.3777], ["N", 0.1667, 0.6667, 0.3641], ["N", 0.3333, 1.0, 0.3641], ["N", 0.1667, 0.1667, 0.3641], ["N", 0.3333, 0.5, 0.3641], ["N", 0.5, 0.8333, 0.3641], ["N", 0.5, 0.3333, 0.3641], ["N", 0.6667, 0.6667, 0.3641], ["N", 0.8333, 1.0, 0.3641], ["N", 0.6667, 0.1667, 0.3641], ["N", 0.8333, 0.5, 0.3641], ["N", 0.0, 0.8333, 0.3641], ["N", 1.0, 0.3333, 0.3641], ["H", 0.3333, 1.0, 0.3423], ["H", 0.1667, 0.1667, 0.3423], ["H", 0.3333, 0.5, 0.3423], ["H", 0.5, 0.8333, 0.3423], ["H", 0.6667, 0.6667, 0.3423], ["H", 0.6667, 0.1667, 0.3423], ["H", 0.8333, 0.5, 0.3423], ["H", 0.0, 0.8333, 0.3423], ["H", 1.0, 0.3333, 0.3423], ["Ga", 0.0049, 0.4986, 0.002], ["Ga", 0.1651, 0.8273, 0.9984], ["Ga", 0.0029, 0.9895, 0.997], ["Ga", 0.1689, 0.3299, 0.9999], ["Ga", 0.3324, 0.6639, 0.0001], ["Ga", 0.3359, 0.161, 0.9991], ["Ga", 0.5001, 0.4982, 0.0018], ["Ga", 0.6676, 0.8307, 0.0038], ["Ga", 0.502, 0.9921, 0.9964], ["Ga", 0.6688, 0.3365, 0.9999], ["Ga", 0.8366, 0.6637, 0.0012], ["Ga", 0.8387, 0.1656, 0.9963], ["N", 0.1696, 0.6662, 0.0153], ["N", 0.3365, 0.9934, 0.0123], ["N", 0.167, 0.1601, 0.012], ["N", 0.3333, 0.4976, 0.0139], ["N", 0.5024, 0.8304, 0.0141], ["N", 0.5007, 0.3303, 0.0137], ["N", 0.67, 0.6666, 0.0149], ["N", 0.8375, 0.9987, 0.0112], ["N", 0.669, 0.1657, 0.0107], ["N", 0.8351, 0.4969, 0.0143], ["N", 0.0019, 0.8294, 0.0146], ["N", 0.9996, 0.3267, 0.0143], ["Ga", 0.1671, 0.6676, 0.0559], ["Ga", 0.3336, 0.9982, 0.0543], ["Ga", 0.1666, 0.1654, 0.0544], ["Ga", 0.3326, 0.4999, 0.0555], ["Ga", 0.4992, 0.8333, 0.0557], ["Ga", 0.4999, 0.3322, 0.0554], ["Ga", 0.6674, 0.6666, 0.0563], ["Ga", 0.8356, 0.0015, 0.0547], ["Ga", 0.667, 0.1662, 0.0539], ["Ga", 0.8337, 0.4996, 0.0558], ["Ga", 0.0011, 0.8333, 0.0555], ["Ga", 0.9998, 0.3322, 0.0553], ["N", 0.0, 0.5, 0.0692], ["N", 0.1667, 0.8333, 0.0692], ["N", 0.0, 0.0, 0.0692], ["N", 0.1667, 0.3333, 0.0692], ["N", 0.3333, 0.6667, 0.0692], ["N", 0.3333, 0.1667, 0.0692], ["N", 0.5, 0.5, 0.0692], ["N", 0.6667, 0.8333, 0.0692], ["N", 0.5, 0.0, 0.0692], ["N", 0.6667, 0.3333, 0.0692], ["N", 0.8333, 0.6667, 0.0692], ["N", 0.8333, 0.1667, 0.0692], ["Ga", 0.0, 0.5, 0.111], ["Ga", 0.1667, 0.8333, 0.111], ["Ga", 0.0, 0.0, 0.111], ["Ga", 0.1667, 0.3333, 0.111], ["Ga", 0.3333, 0.6667, 0.111], ["Ga", 0.3333, 0.1667, 0.111], ["Ga", 0.5, 0.5, 0.111], ["Ga", 0.6667, 0.8333, 0.111], ["Ga", 0.5, 0.0, 0.111], ["Ga", 0.6667, 0.3333, 0.111], ["Ga", 0.8333, 0.6667, 0.111], ["Ga", 0.8333, 0.1667, 0.111], ["N", 0.1667, 0.6667, 0.1247], ["N", 0.3333, 1.0, 0.1247], ["N", 0.1667, 0.1667, 0.1247], ["N", 0.3333, 0.5, 0.1247], ["N", 0.5, 0.8333, 0.1247], ["N", 0.5, 0.3333, 0.1247], ["N", 0.6667, 0.6667, 0.1247], ["N", 0.8333, 1.0, 0.1247], ["N", 0.6667, 0.1667, 0.1247], ["N", 0.8333, 0.5, 0.1247], ["N", 0.0, 0.8333, 0.1247], ["N", 1.0, 0.3333, 0.1247], ["Ga", 0.1667, 0.6667, 0.1666], ["Ga", 0.3333, 1.0, 0.1666], ["Ga", 0.1667, 0.1667, 0.1666], ["Ga", 0.3333, 0.5, 0.1666], ["Ga", 0.5, 0.8333, 0.1666], ["Ga", 0.5, 0.3333, 0.1666], ["Ga", 0.6667, 0.6667, 0.1666], ["Ga", 0.8333, 1.0, 0.1666], ["Ga", 0.6667, 0.1667, 0.1666], ["Ga", 0.8333, 0.5, 0.1666], ["Ga", 0.0, 0.8333, 0.1666], ["Ga", 1.0, 0.3333, 0.1666], ["N", 0.0, 0.5, 0.1803], ["N", 0.1667, 0.8333, 0.1803], ["N", 0.0, 0.0, 0.1803], ["N", 0.1667, 0.3333, 0.1803], ["N", 0.3333, 0.6667, 0.1803], ["N", 0.3333, 0.1667, 0.1803], ["N", 0.5, 0.5, 0.1803], ["N", 0.6667, 0.8333, 0.1803], ["N", 0.5, 0.0, 0.1803], ["N", 0.6667, 0.3333, 0.1803], ["N", 0.8333, 0.6667, 0.1803], ["N", 0.8333, 0.1667, 0.1803], ["Ga", 0.0, 0.5, 0.2221], ["Ga", 0.1667, 0.8333, 0.2221], ["Ga", 0.0, 0.0, 0.2221], ["Ga", 0.1667, 0.3333, 0.2221], ["Ga", 0.3333, 0.6667, 0.2221], ["Ga", 0.3333, 0.1667, 0.2221], ["Ga", 0.5, 0.5, 0.2221], ["Ga", 0.6667, 0.8333, 0.2221], ["Ga", 0.5, 0.0, 0.2221], ["Ga", 0.6667, 0.3333, 0.2221], ["Ga", 0.8333, 0.6667, 0.2221], ["Ga", 0.8333, 0.1667, 0.2221], ["N", 0.1667, 0.6667, 0.2358], ["N", 0.3333, 1.0, 0.2358], ["N", 0.1667, 0.1667, 0.2358], ["N", 0.3333, 0.5, 0.2358], ["N", 0.5, 0.8333, 0.2358], ["N", 0.5, 0.3333, 0.2358], ["N", 0.6667, 0.6667, 0.2358], ["N", 0.8333, 1.0, 0.2358], ["N", 0.6667, 0.1667, 0.2358], ["N", 0.8333, 0.5, 0.2358], ["N", 0.0, 0.8333, 0.2358], ["N", 1.0, 0.3333, 0.2358], ["H", 0.3333, 1.0, 0.2576], ["H", 0.1667, 0.1667, 0.2576], ["H", 0.3333, 0.5, 0.2576], ["H", 0.5, 0.8333, 0.2576], ["H", 0.6667, 0.6667, 0.2576], ["H", 0.6667, 0.1667, 0.2576], ["H", 0.8333, 0.5, 0.2576], ["H", 0.0, 0.8333, 0.2576], ["H", 1.0, 0.3333, 0.2576], ["Hf", 0.6446, 0.1643, 0.936], ["O", 0.9694, 0.6075, 0.6864], ["Si", 0.0319, 0.3596, 0.95], ["O", 0.6172, 0.7747, 0.9482], ["Hf", 0.6065, 0.3892, 0.7765], ["O", 0.4028, 0.3369, 0.9215], ["O", 0.4353, 0.7889, 0.9087], ["O", 0.6263, 0.3555, 0.6363], ["N", 0.7726, 0.7912, 0.8729], ["O", 0.2741, 0.7737, 0.7559], ["O", 0.8385, 0.2139, 0.6393], ["Si", 0.8896, 0.9701, 0.8748], ["O", 0.2584, 0.8117, 0.6991], ["Si", 0.5684, 0.7427, 0.7155], ["N", 0.0532, 0.0278, 0.86], ["O", 0.8874, 0.6863, 0.6394], ["O", 0.2415, 0.5861, 0.7189], ["Si", 0.6497, 0.4417, 0.8543], ["Si", 0.1322, 0.1263, 0.8901], ["O", 0.2196, 0.0798, 0.9105], ["N", 0.124, 0.7843, 0.9586], ["Si", 0.0709, 0.062, 0.8248], ["O", 0.9731, 0.4799, 0.7363], ["N", 0.9641, 0.0754, 0.9044], ["Si", 0.9884, 0.8013, 0.9441], ["N", 0.7763, 0.3576, 0.7747], ["Hf", 0.9558, 0.2049, 0.724], ["O", 0.3566, 0.1471, 0.9612], ["O", 0.2279, 0.4406, 0.82], ["O", 0.2351, 0.127, 0.8169], ["N", 0.0139, 0.9928, 0.6428], ["N", 0.8019, 0.0253, 0.8524], ["O", 0.9665, 0.9333, 0.8055], ["N", 0.0179, 0.658, 0.7827], ["O", 0.2335, 0.2865, 0.8797], ["N", 0.4957, 0.3249, 0.7389], ["N", 0.1913, 0.3158, 0.7082], ["O", 0.1508, 0.7906, 0.6426], ["O", 0.7464, 0.5891, 0.7664], ["Hf", 0.1435, 0.1512, 0.6706], ["O", 0.963, 0.8557, 0.7418], ["N", 0.495, 0.1958, 0.7975], ["O", 0.035, 0.4255, 0.7881], ["O", 0.3738, 0.5411, 0.8993], ["Si", 0.3037, 0.641, 0.8952], ["O", 0.616, 0.0768, 0.7575], ["N", 0.9655, 0.7637, 0.9093], ["N", 0.7225, 0.1502, 0.8135], ["O", 0.6162, 0.4863, 0.8218], ["Si", 0.366, 0.1779, 0.9278], ["O", 0.428, 0.0322, 0.8366], ["O", 0.8761, 0.8008, 0.6855], ["O", 0.1048, 0.3063, 0.6414], ["Si", 0.1895, 0.4591, 0.6963], ["O", 0.7398, 0.3778, 0.7057], ["N", 0.6811, 0.5721, 0.9158], ["N", 0.0384, 0.5044, 0.9625], ["O", 0.5264, 0.5191, 0.9639], ["Si", 0.3866, 0.4041, 0.8924], ["O", 0.5617, 0.6979, 0.6819], ["O", 0.6976, 0.7336, 0.8052], ["Si", 0.1976, 0.7561, 0.7866], ["N", 0.2155, 0.605, 0.8639], ["Si", 0.9795, 0.3463, 0.651], ["Si", 0.5789, 0.1677, 0.8255], ["Hf", 0.3592, 0.3993, 0.7431], ["Hf", 0.3578, 0.9823, 0.6766], ["O", 0.9891, 0.9354, 0.9594], ["O", 0.0132, 0.3375, 0.9138], ["N", 0.999, 0.3772, 0.6889], ["Si", 0.9092, 0.4625, 0.7044], ["Si", 0.2911, 0.6, 0.8324], ["N", 0.5471, 0.9782, 0.9569], ["Si", 0.1165, 0.344, 0.7965], ["Si", 0.8598, 0.1816, 0.8367], ["N", 0.8156, 0.5517, 0.8671], ["O", 0.453, 0.0018, 0.6401], ["O", 0.2365, 0.9146, 0.7954], ["O", 0.4635, 0.4813, 0.7828], ["O", 0.7385, 0.8079, 0.6365], ["O", 0.3361, 0.2324, 0.6389], ["N", 0.3311, 0.6985, 0.9605], ["Si", 0.7477, 0.1899, 0.7768], ["Si", 0.6485, 0.6408, 0.9459], ["O", 0.2645, 0.6933, 0.8086], ["N", 0.4694, 0.6513, 0.832], ["Si", 0.7646, 0.5012, 0.9373], ["Hf", 0.9739, 0.4903, 0.8822], ["Si", 0.3405, 0.0637, 0.8106], ["O", 0.4926, 0.4997, 0.6414], ["O", 0.2398, 0.0635, 0.6846], ["Si", 0.4939, 0.3514, 0.6505], ["O", 0.1564, 0.3353, 0.9608], ["N", 0.003, 0.502, 0.638], ["Si", 0.1663, 0.6606, 0.9493], ["O", 0.9783, 0.0493, 0.7058], ["O", 0.7419, 0.1232, 0.9055], ["Si", 0.8882, 0.8804, 0.7151], ["N", 0.8166, 0.6543, 0.9603], ["O", 0.0126, 0.195, 0.817], ["N", 0.8715, 0.203, 0.9551], ["N", 0.5163, 0.1103, 0.7055], ["Si", 0.8927, 0.1652, 0.9188], ["O", 0.1634, 0.6187, 0.9144], ["O", 0.5108, 0.4287, 0.8702], ["O", 0.4918, 0.1593, 0.9146], ["Si", 0.545, 0.5814, 0.8098], ["Si", 0.3164, 0.7562, 0.7243], ["Si", 0.8786, 0.8324, 0.6517], ["Si", 0.5648, 0.2846, 0.7101], ["Si", 0.0102, 0.6463, 0.6528], ["O", 0.8822, 0.1819, 0.7631], ["Si", 0.4514, 0.6137, 0.6573], ["O", 0.7605, 0.1034, 0.7111], ["O", 0.4511, 0.7083, 0.6318], ["O", 0.4788, 0.5941, 0.7311], ["Si", 0.8171, 0.6768, 0.8909], ["Si", 0.5993, 0.0355, 0.7233], ["O", 0.8461, 0.4451, 0.917], ["Hf", 0.6686, 0.8208, 0.8406], ["O", 0.1798, 0.3085, 0.7688], ["O", 0.2926, 0.528, 0.6689], ["O", 0.7305, 0.833, 0.7252], ["O", 0.4983, 0.3375, 0.6842], ["Hf", 0.9001, 0.7602, 0.7792], ["O", 0.6377, 0.2904, 0.8495], ["O", 0.6836, 0.3565, 0.9584], ["N", 0.4989, 0.8501, 0.7203], ["Si", 0.4821, 0.8123, 0.9431], ["O", 0.9196, 0.3251, 0.8555], ["Si", 0.946, 0.4868, 0.7714]]}, "definitions": "The barrier for holes is the channel's valence edge less the insulator's, and that for electrons is the insulator's conduction edge less the channel's. By our own rule, the glass's valence edge passes over one filled level for every 20 anions, which in oxides usually puts it 0.2 to 0.7 eV under the highest, and with nitrogen can put it further. Its conduction edge passes over up to as many empty levels that are spread over fewer than ten atoms.", "run_times": ["r²SCAN and HSE06 on the channel's crystal (4 atoms): 11 s on 16 vCPUs (Intel Xeon).", "melt, quench and vibrations of the glass with PET-MAD, 6 runs (115 atoms): 1,674 to 1,772 s each on 4 vCPUs (AMD EPYC).", "r²SCAN relaxation of the glass in the DFT code, 6 runs (115 atoms): 163 to 928 s each on 16 vCPUs (AMD EPYC, Intel Xeon).", "levels of the glass in the DFT code, once with HSE06 and twice with dielectric-dependent PBE0, 6 runs (115 atoms): 235 to 730 s each on 16 vCPUs (AMD EPYC, Intel Xeon).", "melt and quench of the insulator on the channel with PET-MAD, 10 runs (299 atoms): 1,340 to 2,861 s each on 16 vCPUs (AMD EPYC).", "r²SCAN relaxation of the stack in the DFT code, 10 runs (389 atoms): 364 to 1,131 s each on 16 vCPUs (AMD EPYC, Intel Xeon)."]}